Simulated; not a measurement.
{"formula": "FeB4O7", "space_group": "P2_1/m", "property": "thermal expansion", "method": {"name": "the quasi-harmonic approximation to first order (Grüneisen's relation), by finite displacements in r²SCAN+U", "program": "The DFT code for the forces and stresses, with our own scripts for the phonons and their sums", "known_error": "In our test of r²SCAN on 31 insulators without moments, mostly simple and all bonded in three dimensions, which left out unsettled results, the mean coefficient near 300 K was typically 9% from the measured one, and nine in ten were within 20%."}, "notes": ["Wavevectors q are in the reciprocal axes of the conventional cell.", "The remaining notes are on the crystal's structure and ground state.", "In our tests on oxides, the gap in r²SCAN with a U missed measured ones by 0.5 eV on average, and was about as often too wide as too narrow.", "r²SCAN+U can choose the wrong magnetic order, or give one to a crystal that really has none.", "With a U, an order of the d orbitals can distort a crystal far more than it really does."], "values": {"mean_linear_expansion_at_300_K_1e-6_per_K": null}, "structure": {"cell": {"a": 6.322, "b": 5.188, "c": 6.362, "beta": 117.66}, "sites": [["Fe", "2e", 0.2276, 0.25, 0.2258], ["B", "2e", 0.6847, 0.25, 0.9213], ["B", "2e", 0.9188, 0.25, 0.6817], ["B", "4f", 0.296, 0.5002, 0.7056], ["O", "2e", 0.1922, 0.25, 0.756], ["O", "2e", 0.7569, 0.25, 0.1924], ["O", "2e", 0.913, 0.25, 0.9104], ["O", "4f", 0.1913, 0.5228, 0.452], ["O", "4f", 0.4488, 0.5233, 0.1874]], "relaxed_in": "r²SCAN+U (U = 2.5 eV on Fe)", "starting_structure": "a calculated one from the Materials Project"}, "ground_state": {"method": "r²SCAN+U", "program": "dft", "energy_above_hull_meV_per_atom": 7, "magnetic_order": "antiferromagnetic"}, "notes_on_the_results": {"notes": ["The expansion isn't settled, since its modes vary too much over the zone: a set of wavevectors and a finer one give mean linear coefficients of 4.4 and 4.3 × 10⁻⁶/K, and differ by up to 1.7 in one direction. The numbers that follow may be far off, and aren't counted as results. The phonons are frozen waves at 2 special wavevectors, in supercells of up to 96 atoms, with the crystal pulled and pushed by up to 0.8%. As a check, a set that samples the zone more coarsely (one special wavevector, in a supercell of 48 atoms) gives a mean coefficient of 4.4 × 10⁻⁶/K and a mean Grüneisen parameter of 1.06, both at 300 K. In one direction the two sets' coefficients differ by up to 1.7 × 10⁻⁶/K. Both sets were chosen by the learned potential PET-OMat, which gives 5.5 × 10⁻⁶/K for the mean coefficient at 300 K, on a structure that the potential relaxed and DFT didn't.", "At 300 K the mean linear coefficient is 4.3 × 10⁻⁶/K: 3.9 along a, 1.5 along b and 8.2 along c. The mean coefficient is 0.9 at 100 K, 2.7 at 200 K, 5.4 at 400 K, 6.1 at 500 K, 7.0 at 700 K, 7.5 at 1000 K and 7.7 at 1300 K, and averages 6.5 from 300 to 1000 K. The modes and the stiffness are kept as at 0 K, so above 300 K a real crystal's coefficient usually rises further than these do.", "At 300 K the coefficient is the mean Grüneisen parameter, 1.03, times the heat capacity, 2.73 J/(K cm³), over three times the bulk modulus, 219.2 GPa by Reuss's bound, all at the volume that zero-point motion gives at 0 K. The first two multiply to the thermal pressure coefficient, by which the pressure rises at fixed volume: 2.80 MPa/K. The full quasi-harmonic approximation, which lets the crystal soften as it swells and here, as a simplification, takes each frequency as a straight line in the strain, gives 4.3 × 10⁻⁶/K, and in insulators tends to overshoot.", "The lowest third of the modes, at 288 cm⁻¹ on average and with 62% of their kinetic energy on O, have a Grüneisen parameter of 0.95, and add 2.2 × 10⁻⁶/K to the mean coefficient. For the middle third (624 cm⁻¹, 70% on O) those are 1.19 and 1.6, and for the highest (1017 cm⁻¹, 57% on B) 0.93 and 0.5. In the coarser set of wavevectors the parameters differ from these by up to 0.06, and the frequencies by up to 2%. Modes with a negative Grüneisen parameter cancel under 1% of what the rest adds. In the coarser set that share is 1%.", "In so low a symmetry the expansion's principal directions needn't be the cell's axes. The three principal coefficients are 1.5, 3.0 and 8.2 × 10⁻⁶/K at 300 K. The lowest lies at 90° to a, 0° to b and 90° to c, and the highest at 66° to a, 90° to b and 4° to c. At that rate β changes by +0.09° for each 1000 K.", "Zero-point motion changes the static crystal's volume by +1.08%, and warming to 300 K by a further +0.17%, which makes 7.80 Å³ per atom. That takes the bulk modulus from the static crystal's 228.1 GPa to 217.7. The heat capacity at 300 K is 12.8 J/(K·mol of atoms) at constant volume, and 12.8 at constant pressure.", "The calculated modes' frequencies follow, in cm⁻¹ at the volume of 0 K, with each one's Grüneisen parameter under an even pressure in brackets. At q = (0, 1/4, 0), which stands for 50.0% of the zone: 90 (0.86), 96 (0.67), 152 (1.75), 157 (1.61), 170 (1.14), 179 (1.30), 197 (1.47), 215 (0.96), 232 (−0.14), 242 (0.28), 243 (1.10), 270 (0.41), 280 (0.61), 292 (0.65), 319 (0.95), 373 (1.09), 378 (1.07), 382 (1.05), 407 (1.76), 425 (0.67), 428 (1.18), 440 (0.78), 451 (0.98), 457 (0.71), 481 (1.60), 486 (0.64), 513 (0.90), 516 (1.03), 530 (0.82), 535 (1.55), 572 (1.00), 585 (0.52), 593 (1.19), 608 (1.59), 608 (1.55), 621 (1.87), 625 (1.91), 645 (0.68), 646 (1.64), 660 (1.68), 685 (1.11), 692 (1.61), 708 (0.87), 719 (1.21), 726 (0.83), 732 (0.85), 762 (1.44), 764 (0.82), 779 (0.97), 793 (1.29), 799 (1.51), 840 (0.93), 856 (1.01), 902 (0.97), 919 (0.84), 924 (0.92), 950 (1.15), 986 (1.09), 1017 (0.84), 1035 (0.78), 1044 (0.75), 1056 (0.78), 1070 (0.89), 1074 (0.74), 1118 (0.70), 1127 (0.65), 1140 (0.54), 1151 (0.72), 1164 (0.72), 1167 (0.62), 1205 (0.59), 1262 (0.59). At q = (1/2, 1/4, 0), which stands for 50.0% of the zone: 145 (0.90), 152 (1.20), 157 (0.64), 164 (1.24), 170 (0.81), 187 (1.49), 197 (0.28), 233 (0.80), 238 (1.04), 239 (0.41), 250 (0.58), 272 (0.72), 282 (0.82), 318 (1.16), 319 (0.46), 332 (1.16), 349 (1.16), 360 (1.17), 406 (0.50), 414 (1.21), 423 (0.95), 427 (1.78), 460 (1.26), 469 (1.17), 471 (1.42), 498 (0.68), 498 (1.10), 524 (0.53), 531 (1.08), 557 (0.99), 568 (1.31), 577 (1.61), 588 (2.11), 594 (1.74), 606 (1.47), 611 (0.99), 617 (0.78), 634 (1.04), 654 (1.00), 664 (1.25), 676 (1.28), 684 (1.47), 696 (1.32), 704 (1.36), 728 (1.37), 733 (0.93), 753 (0.70), 770 (0.80), 792 (1.03), 814 (1.58), 818 (1.48), 842 (0.84), 891 (0.91), 920 (0.86), 926 (1.09), 951 (0.85), 974 (0.87), 981 (1.05), 994 (0.94), 997 (0.90), 1031 (0.82), 1053 (0.87), 1067 (0.66), 1075 (0.74), 1092 (0.64), 1094 (0.69), 1120 (0.65), 1127 (0.69), 1178 (0.60), 1193 (0.62), 1247 (0.65), 1278 (0.64).", "In DFT the crystal has no imaginary mode at the wavevectors that were calculated for these numbers, near the volume that zero-point motion gives it. It is stable throughout the zone in the learned potential PET-OMat, on a structure that the potential relaxed and DFT didn't. Left out are defects, melting and other changes of phase, and any anharmonicity beyond the modes' shift with strain. The spins are held in their order of 0 K at every temperature, so the change of volume as that order is lost, as in Invar, is left out too, as is their heat capacity. Heat's excitation of an ion's low-lying d or f levels isn't calculated, so where such levels are unequally filled the axes can be far off.", "A separate calculation of its harmonic spectrum, by frozen waves, found no imaginary mode at its own wavevectors.", "The remaining notes are on the crystal's structure and ground state.", "The crystal's structure is within 0.1 Å of space group Cmcm.", "The crystal's relaxation began in space group Cmcm with 24 atoms in the primitive cell, and didn't keep that symmetry."]}, "run_times": {"this_property": ["The learned potential PET-OMat, relaxation, and quasi-harmonic phonons in supercells (24-atom unit cell): 2.9 min on 16 vCPUs (Intel Xeon).", "r²SCAN+U single point, 980 runs (spin-polarised): from 33 s (48 atoms, 75 k-points) to 6.6 min (96 atoms, 24 k-points) on 16 vCPUs, summing to 32 h.", "Together these used 505 vCPU-hours."]}}